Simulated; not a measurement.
{"formula": "SrZr4(AsO4)6", "space_group": "R-3", "property": "point defect", "of": {"defect": "Ni on Zr's site", "site": ["Zr", "6c", 0, 0, 0.1469]}, "method": {"name": "r²SCAN supercell at one k-point, searched from several starting structures in PBEsol, corrected for its size, and set against HSE06's band edges", "program": "VASP 6.6.1, with our DFT code for the band edges and the permittivity, and pydefect 0.10.1 for the correction", "known_error": "Twenty-nine levels of Ti to Cu, nearly all in tetrahedral semiconductors, were 0.2 eV from measured ones on average, but both in gaps of over 3.5 eV were 0.8 too high; formation energies were 0.5 eV off for Schottky and Frenkel pairs, nearly all in halides, and a like calculation of neutral oxygen vacancies was 0.8 eV off."}, "notes": ["Only the nearest neighbours are listed, so longer bonds may be left out.", "The remaining notes are on the crystal's structure and ground state.", "The gap in r²SCAN is typically 20 to 30% too narrow, by our tests."], "caution": "Some of these results are doubtful; see the notes after them.", "values": {"stable_charges": null, "transition_levels": null, "formation_energy_with_fermi_level_at_valence_band_top_eV": null, "formation_energy_with_fermi_level_in_mid_gap_eV": null}, "structure": {"cell": {"a": 8.992, "c": 24.056}, "sites": [["Sr", "3a", 0, 0, 0], ["Zr", "6c", 0, 0, 0.1469], ["Zr", "6c", 0, 0, 0.3561], ["As", "18f", 0.0073, 0.287, 0.7477], ["O", "18f", 0.0131, 0.1811, 0.0862], ["O", "18f", 0.0019, 0.8111, 0.192], ["O", "18f", 0.0727, 0.2191, 0.4016], ["O", "18f", 0.0805, 0.216, 0.696]], "relaxed_in": "r²SCAN", "starting_structure": "a calculated one from the Materials Project"}, "ground_state": {"method": "r²SCAN", "program": "our DFT code", "energy_above_hull_meV_per_atom": 0, "magnetic_order": "none"}, "notes_on_the_results": {"notes": ["Charges from +2 to −4 were calculated, in a supercell of 105 atoms whose images lie 9.6 Å apart. There, at one mean-value k-point, away from Γ, VASP relaxed 40 defect structures with PBEsol, and then, with r²SCAN, the best at each charge that the defect held. A relaxation stops, often at its first step in the second functional, once it is predicted to gain under 4 meV more in the first or 8 meV in the second, and that gain is counted. One that runs out of steps may have up to 50 meV left. The size correction (after Kumagai and Oba) uses a static permittivity of 9.4 to 12.5 by axis. Of two sites it is on the one that is lowest at a charge of −2, by 0.28 eV in PBEsol. Its other charges were started only there, and on another site its levels may differ.", "The band edges are HSE06's, by our DFT code, 6.4 eV apart. Aligned by the mean electrostatic potential, HSE06's valence-band top lies 0.81 eV below r²SCAN's, and its conduction-band bottom 0.44 eV above r²SCAN's, whose gap is 5.15 eV with the supercell's settings. Unless it is said below, a deep level stays put while those edges move, so its depth changes by that edge's shift.", "The defect's levels aren't settled, since at a charge of −3 and −4 a run didn't finish or didn't settle.", "The study goes on without counting those runs of the defect, so none of the numbers below is settled. As the Fermi level rises through the gap, the defect's charge goes from +2 to +1, then 0, then −1, then −2, then −4. (+2/+1) lies 0.17 eV above the valence-band top and 6.24 eV below the conduction-band bottom. (+1/0) lies 0.84 eV above the valence-band top and 5.56 eV below the conduction-band bottom. (0/−1) lies 1.79 eV above the valence-band top and 4.61 eV below the conduction-band bottom. (−1/−2) lies 2.53 eV above the valence-band top and 3.87 eV below the conduction-band bottom. (−2/−4) lies 5.43 eV above the valence-band top and 0.97 eV below the conduction-band bottom. It takes more than one electron at once (negative U), and there the charge −3 lies 1.16 eV higher. But one of the defect's orbitals is on the border between those that move with their band edge and those that don't, which leaves its donor level (between 5.56 and 5.90 eV below the conduction-band bottom) and its level (+2/+1) unsettled.", "At a charge of −2, with two unpaired electrons and 87% of the atoms' spin on one Ni, it has 6 O at 2.00 to 2.12 Å, where Zr had 6 O at 2.02 to 2.15 Å. At a charge of −1, with three unpaired electrons and 71% of the atoms' spin on one Ni, it has 6 O at 1.92 to 2.10 Å, where Zr had 6 O at 2.02 to 2.15 Å. At a charge of 0, it has 6 O at 1.88 to 1.97 Å, where Zr had 6 O at 2.02 to 2.15 Å. At a charge of −4, with two unpaired electrons and 85% of the atoms' spin on one Ni, it has 5 O at 1.95 to 2.07 Å, where Zr had 6 O at 2.02 to 2.15 Å (of which 1 O is now 2.52 Å away), and lies 0.5 Å off the site, and one O atom has moved 1.8 Å off its site. At a charge of +1, with one unpaired electron and 47% of the atoms' spin on four O, it has 6 O at 1.87 to 1.97 Å, where Zr had 6 O at 2.02 to 2.15 Å.", "Formation energy, not settled: 1.53 eV with the Fermi level in mid-gap (2.60 eV at the valence-band top and −6.82 eV at the conduction-band bottom), under the conditions of growth that favour the defect most, with chemical potentials, counted from the elements at 0 K, of −1.57 eV for Ni and −9.28 eV for Zr, in equilibrium with O₂ gas at 1000 K and 1 bar, solid SrAs₂O₆ from the Materials Project, solid NiAs₂O₆ from the Materials Project and solid Ni₃(AsO₄)₂ from the Materials Project. Where the energy is below zero, the defect would form until it had moved the Fermi level.", "At a charge of −1 the defect can capture an electron from the conduction-band bottom, which frees 3.87 eV. Its luminescence isn't settled, since its levels aren't, so these numbers are only for information. The atoms then move, by 1.7 amu^½ Å in mass-weighted distance, and give 0.77 eV to phonons, so the emission peaks at 3.10 eV. Of that relaxation, 0.35 eV is the correction for the cell's size, mostly for the ions' polarisation beyond it. The motion and its forces are only those within the cell. By the forces that set off that motion, the phonons' mean energy is 90 meV, and so the Huang–Rhys factor is 8.5. That makes the band 0.62 eV wide at half its height in the cold, and 0.64 eV at 300 K. The two states' parabolas cross 3.1 eV up, which is the classical barrier to capture without light. Any error in HSE06's gap passes into these energies.", "At a charge of +1, 0, −3 and −4 at least one starting structure didn't settle, or rearranged the whole cell, and is left out. Where Ni has a partly filled d or f shell, its levels are less sure, since r²SCAN misplaces such a shell. The spin isn't settled, since with four unpaired electrons the charge of +2 lies only about 0.07 eV higher than with none; and with one unpaired electron the charge of −1 lies only about 0.06 eV higher than with three. At a charge of +2 a state with two unpaired electrons lay lowest in PBEsol, but had some of its charge in a band. So the one that was kept, with no unpaired electrons, may be an excited state, and that charge more stable than it seems. That near the valence-band top, and at so high a charge, (+2/+1) may not lie in the gap at all, given the error of the correction for the cell's size."]}, "run_times": {"this_property": ["Our DFT code, r²SCAN single point (35 atoms, 16 k-points): 10 s on 4 vCPUs (AMD EPYC).", "Our DFT code, HSE06 single point with band energies (35 atoms, 16 k-points, bands at 2 k-points): 2.6 min on 16 vCPUs (AMD EPYC).", "Our DFT code, r²SCAN single point with band energies (35 atoms, 50 k-points, bands at 4 k-points): 12 s on 16 vCPUs (AMD EPYC).", "Our DFT code, r²SCAN DFPT Γ-point phonons, permittivity and Born charges with their ground state (35 atoms, 16 k-points, further k-points of its own for the field's response): 83 s on 16 vCPUs (AMD EPYC).", "pydefect, finite-size charge corrections, 43 runs: 2 to 4 s each on 4 vCPUs (AMD EPYC), summing to 2.1 min.", "Its runs, timed or not, include those on the perfect crystal, and any on an element, but not those behind its hull of competing phases."]}}